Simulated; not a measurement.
{"formula": "Ba3RhO6", "space_group": "C2/m", "property": "band gap", "method": {"name": "HSE06, without phonons or spin–orbit coupling", "program": "dft", "known_error": "In our one test on a magnet of a 4d or 5d metal HSE06's gap was about 2 eV wider than the measured one, and in 44 magnetic insulators of 3d metals it missed by 0.7 eV on average."}, "notes": ["Whether the gap is direct is judged in the zone of the magnetic cell, which is twice as large as the crystal's primitive cell and folds its bands.", "The remaining notes are on the crystal's structure and ground state.", "r²SCAN can choose the wrong magnetic order, or give one to a crystal that really has none."], "caution": "Some of these results are doubtful; see the notes after them.", "structure": {"cell": {"a": 10.429, "b": 6.042, "c": 6.323, "beta": 123.17}, "sites": [["Ba", "2a", 0, 0, 0], ["Ba", "4i", 0.2403, 0, 0.725], ["Rh", "2d", 0, 0.5, 0.5], ["O", "4i", 0.2931, 0, 0.2062], ["O", "8j", 0.0545, 0.2745, 0.3455]], "relaxed_in": "r²SCAN", "starting_structure": "a calculated one from the Alexandria database"}, "values": {"band_gap_eV": 1.3, "gap_type": "indirect", "least_direct_gap_eV": 1.59}, "ground_state": {"method": "r²SCAN", "program": "dft", "energy_above_hull_meV_per_atom": 43, "band_gap_eV": 0.52, "magnetic_order": "antiferromagnetic"}, "notes_on_the_results": {"notes": ["HSE06 can hold up moments and open a false gap in a compound of a 4d or 5d metal that is really a metal, as many ruthenates and molybdates are.", "The remaining notes are on the crystal's structure and ground state.", "The ground state leaves out spin–orbit coupling, which is strong on Rh, and can change or remove the moments, and with them the order and any gap."]}, "run_times": {"this_property": ["HSE06 single point with band energies (20 atoms, 24 k-points, bands at 5 k-points, spin-polarised): 58 s on 16 vCPUs (AMD EPYC)."]}}